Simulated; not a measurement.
{"formula": "NbFeCoAl", "space_group": "F-43m", "property": "magnetocrystalline anisotropy and orbital moments", "method": {"name": "r²SCAN with spin–orbit coupling, in the projected form, by second variation, summed by tetrahedra", "program": "dft", "known_error": "On 20 ferromagnetic metals in our tests, given their measured structures and orders, it had the measured easy direction for 16 and the anisotropy constant within a factor of two for 10, but another order can reverse its sign. r²SCAN has no unique form for spins that can tilt. On 60 random magnets with small cells, in the DFT code but with smearing, older PAW data and coarser k-meshes, the spin–orbit part in its multicollinear form, which we trust less, differed from the projected form's by a median of 21%, and had the other sign for 6. In the projected form, second variation came within 10% of self-consistent runs for 56 of the 58 of those that had both."}, "notes": ["The anisotropy is for 0 K, and includes the dipolar energy. We haven't tested the orbital moments against measurements.", "The remaining notes are on the crystal's structure and ground state.", "r²SCAN puts the magnetic metals Cr, Fe and Co too low in energy beside many of their compounds, so one that has been made can seem unstable, most of all where that element is among its competing phases.", "r²SCAN can give a metal moments that are too large, or that the real one lacks, and can choose the wrong order."], "caution": "The crystal's structure or ground state is in some doubt; see the notes after the results.", "structure": {"cell": {"a": 5.952}, "sites": [["Nb", "4a", 0, 0, 0], ["Fe", "4c", 0.25, 0.25, 0.25], ["Co", "4d", 0.75, 0.75, 0.75], ["Al", "4b", 0.5, 0.5, 0.5]], "relaxed_in": "r²SCAN", "starting_structure": "a calculated one from the Open Quantum Materials Database"}, "values": {"anisotropy_constant_MJ_per_m3": -0.82, "anisotropy_energy_meV_per_magnetic_atom": -0.14, "easy_plane_at_right_angles_to": "c", "direction_is_clear_of_the_k_point_error": true, "orbital_moments_μB": {"spins along c": {"Fe": 0.028, "Co": 0.05}, "spins along a": {"Fe": 0.028, "Co": 0.047}}}, "ground_state": {"method": "r²SCAN", "program": "dft", "energy_above_hull_meV_per_atom": 14, "magnetic_order": "antiferromagnetic"}, "notes_on_the_results": {"notes": ["In the calculated order, spins are opposed in 1/3 of the Co–Fe pairs at 2.98 Å and in 2/3 of the Co–Co pairs at 4.21 Å. The real crystal's pattern can be another.", "Spin–orbit coupling is added to the collinear state by second variation. In r²SCAN the spin moments within atomic spheres are Fe ±1.55, Co ±1.33 μB. The magnetic atoms are taken to be those of Fe and Co.", "The spins lie in the plane at right angles to c. Along c they cost 0.135 meV per magnetic atom more, so K = −0.82 MJ/m³, to within about 0.02 from the k-points and how they are summed. The order has less symmetry than the crystal, and this is for the domain whose spins are reversed by the shortest step along [011] and kept by that along [110].", "In meV per magnetic atom, the energy along a less that along c is made of −0.112 from spin–orbit coupling in second variation with smearing, −0.001 from removing the smearing and −0.023 from the dipolar fields between the atoms (without a sample's shape). Half the change in each element's spin–orbit energy is Nb −0.026, Fe −0.058, Co −0.026, Al +0.002. That splits what two elements cause together equally between them, and would add up to the first part if second order were exact.", "Orbital moments are means over a site's atoms, projected on orthogonalised (Löwdin) atomic orbitals, in second variation, and positive where parallel to the atom's spin.", "The dipolar part is summed over the spin density of the run without spin–orbit coupling. It leaves out each atom's field on itself, taking an atom to be all the points that lie nearest to it. With touching spheres as the atoms, it would be −0.022 meV per magnetic atom, in place of −0.023.", "In its projected form, r²SCAN sees the spin density only along the direction that is being tested, so a tilt of the spins away from that direction has no exchange field.", "The finest k-mesh has 3,456 points. The directions' energies are summed on it by tetrahedra, which have no smearing but converge more slowly with the k-mesh. The density, the spin and orbital moments and the elements' shares have a Gaussian smearing of 0.1 eV. The PAW data and the cutoff, of 561 eV, are the defaults of the DFT code.", "The remaining notes are on the crystal's structure and ground state.", "In its magnetic order, a distortion strains the crystal by up to 2.2%, which is averaged out in the structure that is given."]}, "run_times": {"this_property": ["r²SCAN single point (8 atoms, 432 k-points, spin-polarised): 19 s on 4 vCPUs (Intel Xeon).", "NumPy and SciPy, dipolar sum over the spin density: 2 s on 4 vCPUs (Intel Xeon).", "r²SCAN single point with force-theorem magnetic anisotropy, continued from the converged state (8 atoms, 432 k-points, 3,456-point k-mesh for the non-self-consistent bands, spin-polarised): 2.4 min on 4 vCPUs (Intel Xeon).", "Together these used 11 vCPU-minutes."]}}